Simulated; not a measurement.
{"formula": "Zr5FeRu4", "space_group": "P4/mmm", "property": "magnetic moments under pressure", "method": {"name": "r²SCAN, from cells of slightly less and more volume with the shape and atoms relaxed, at 0 K", "program": "dft", "known_error": "In our tests of r²SCAN on three strongly magnetic metals, the net moment's fall with pressure was within 12% of the measured one in two of them, but three times too small in YFe₂, and in 29 crystals whose d ln m/d ln V was 1 or more, another meta-GGA found no magnetic order in half, and typically differed by a factor of two in the rest."}, "notes": ["The remaining notes are on the crystal's structure and ground state.", "r²SCAN puts the magnetic metals Cr, Fe and Co too low in energy beside many of their compounds, so one that has been made can seem unstable, most of all where that element is among its competing phases.", "r²SCAN can give a metal moments that are too large, or that the real one lacks, and can choose the wrong order."], "values": {"log_moment_slope_with_log_volume": 2.94, "hydrostatic_bulk_modulus_GPa": 178}, "structure": {"cell": {"a": 3.249, "c": 16.21}, "sites": [["Zr", "1a", 0, 0, 0], ["Zr", "2g", 0, 0, 0.2021], ["Zr", "2g", 0, 0, 0.4037], ["Fe", "1d", 0.5, 0.5, 0.5], ["Ru", "2h", 0.5, 0.5, 0.1007], ["Ru", "2h", 0.5, 0.5, 0.3014]], "relaxed_in": "r²SCAN", "starting_structure": "a calculated one from the Alexandria database"}, "ground_state": {"method": "r²SCAN", "program": "dft", "energy_above_hull_meV_per_atom": 22, "magnetic_order": "antiferromagnetic"}, "notes_on_the_results": {"notes": ["With 2% less and more volume (steps of 0.02 in ln V), and the shape and atoms relaxed, in the same magnetic order, the pressure changes by +3.70 and −3.41 GPa, which is a bulk modulus of 178 GPa. Each 1% of volume changes a by 0.33% and c by 0.34%.", "The integral of the spin density's size, which is 0.27 μB per atom, changes by −5.72% when squeezed and by +6.04% when stretched, so d ln m/d ln V is 2.94."]}, "run_times": {"this_property": ["r²SCAN relaxation in a fixed cell, 5 runs (20 atoms, 242 k-points, spin-polarised): from 56 s (1 step) to 1.8 min (4 steps) on 16 vCPUs (AMD EPYC), summing to 6.9 min."]}}